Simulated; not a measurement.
{"formula": "Sr3ScRhO6", "space_group": "R-3c", "property": "lattice thermal conductivity", "of": {"temperature_K": 600}, "method": {"name": "the phonons' Boltzmann equation with three-phonon, four-phonon and isotope scattering, and wave-like tunnelling between branches, on forces from r²SCAN", "program": "The DFT code, phono3py 4.13 and FourPhonon 1.3, with our own scripts for the force constants", "known_error": "In our test of r²SCAN near 300 K on 44 crystals that are bonded in three dimensions, it lay typically 13% above single crystals' measured values and 50% above polycrystals', and one in ten was off by a factor of 2."}, "notes": ["The crystal is taken as perfectly ordered, and any mixing of its elements on one kind of site, as in a solid solution, would usually lower the conductivity, and greatly if their masses differ widely.", "The conductivity is a mean over directions, for the perfect lattice as it is at 0 K, whether or not that survives to this temperature.", "The force constants were fitted to the forces in 64 randomly displaced supercells, with Born charges found by perturbation theory with r²SCAN.", "The strongest bonds set the cubic forces' share, which says little of a loosely held atom.", "The carriers' medians are weighted by the heat that each mode carries, and that of the free path needn't be the product of the other two. These medians follow whichever modes still carry the heat, so more scattering can raise them.", "Branches are counted from the lowest at each wavevector.", "The phonons' mesh has 375 wavevectors, and a listed mode's share of the heat is that of all its equivalent wavevectors together. The modes nearest Γ also stand for the longer waves that the mesh misses, so their shares, and those of the lowest frequencies, depend on the mesh.", "Tunnelling between branches is in the conductivity, and is left out of the shares of the heat and of the medians.", "The grains' walls are taken to scatter every phonon. The values by axis within one grain have the bulk crystal's tunnelling.", "Wavevectors q are in the reciprocal axes of the conventional cell.", "The remaining notes are on the crystal's structure and ground state.", "In our tests on compounds of Rh, Ir, Pd, Pt or Au with oxygen or a halogen, the gap in r²SCAN was typically 30 to 50% narrower than HSE06's, which may itself be too wide."], "values": {"conductivity_W_per_m_K": 3.5, "conductivity_by_axis_W_per_m_K": {"a": 2.7, "b": 2.7, "c": 5.1}, "isotopically_pure_conductivity_W_per_m_K": 3.5, "conductivity_in_100_nm_grains_W_per_m_K": 3.0, "conductivity_by_axis_within_one_100_nm_grain_W_per_m_K": {"a": 2.3, "b": 2.3, "c": 4.5}, "frequency_below_which_heat_is_carried_in_100_nm_grains_cm-1": {"50%": 94, "90%": 290}, "percent_of_heat_by_the_lowest_three_branches_in_100_nm_grains": 55, "lattice_thermal_diffusivity_mm2_per_s": 1.2, "isochoric_heat_capacity_MJ_per_m3_K": 2.89, "heat_carriers": {"median_free_path_nm": 9.5, "median_speed_km_per_s": 3.2, "median_lifetime_ps": 3.0, "percent_of_heat_capacity_that_carries_half_the_heat": 1.5}, "frequency_below_which_heat_is_carried_cm-1": {"50%": 87, "90%": 286}, "percent_of_heat_by_frequency_cm-1": {"0 to 50": 25, "50 to 100": 35, "100 to 150": 13, "150 to 200": 9, "200 to 250": 5, "250 to 300": 5, "300 to 350": 2, "over 350": 5}, "percent_of_heat_by_branch": {"1": 18, "2": 21, "3": 22, "4": 3, "5": 1, "6": 0, "7 to 66": 34}, "modes_that_carry_the_most_heat": [{"branch": 3, "at": "q = (1/5, 0, 0)", "equivalent_wavevectors": 6, "frequency_cm-1": 48, "speed_km_per_s": 6.0, "lifetime_ps": 9.6, "percent_of_heat": 5.1}, {"branch": 3, "at": "q = (0, 0, 1/5)", "equivalent_wavevectors": 2, "frequency_cm-1": 42, "speed_km_per_s": 6.7, "lifetime_ps": 19, "percent_of_heat": 3.1}, {"branch": 2, "at": "q = (1/5, 0, 0)", "equivalent_wavevectors": 6, "frequency_cm-1": 27, "speed_km_per_s": 3.4, "lifetime_ps": 15, "percent_of_heat": 2.5}, {"branch": 3, "at": "q = (0, 1/5, 1/5)", "equivalent_wavevectors": 6, "frequency_cm-1": 59, "speed_km_per_s": 5.7, "lifetime_ps": 6.0, "percent_of_heat": 2.4}, {"branch": 1, "at": "q = (1/5, 0, 0)", "equivalent_wavevectors": 6, "frequency_cm-1": 27, "speed_km_per_s": 3.3, "lifetime_ps": 13, "percent_of_heat": 2.2}, {"branch": 2, "at": "q = (1/5, 0, 1/5)", "equivalent_wavevectors": 6, "frequency_cm-1": 38, "speed_km_per_s": 3.7, "lifetime_ps": 13, "percent_of_heat": 2.2}, {"branch": 3, "at": "q = (1/5, 0, 1/5)", "equivalent_wavevectors": 6, "frequency_cm-1": 62, "speed_km_per_s": 5.8, "lifetime_ps": 5.3, "percent_of_heat": 2.2}, {"branch": 2, "at": "q = (0, 1/5, 1/5)", "equivalent_wavevectors": 6, "frequency_cm-1": 39, "speed_km_per_s": 3.8, "lifetime_ps": 12, "percent_of_heat": 2.1}], "heat_capacity_weighted_anharmonic_linewidth_percent_of_frequency": 3.2, "cubic_forces_at_classical_thermal_displacements_percent_of_harmonic": 20, "four_phonon_percent_of_heat_carrying_phonons_scattering": 11, "tunnelling_percent_of_conductivity": 17}, "structure": {"cell": {"a": 9.681, "c": 11.036}, "sites": [["Sr", "18e", 0.3695, 0, 0.25], ["Sc", "6a", 0, 0, 0.25], ["Rh", "6b", 0, 0, 0], ["O", "36f", 0.0206, 0.1733, 0.381]], "relaxed_in": "r²SCAN", "starting_structure": "a calculated one from the Materials Project"}, "ground_state": {"method": "r²SCAN", "program": "dft", "energy_above_hull_meV_per_atom": 0, "magnetic_order": "none"}, "notes_on_the_results": {"notes": ["The conductivity would be 11% higher without four-phonon scattering, and unchanged in the relaxation-time approximation.", "Our own correction for the longest sound waves, which phono3py's mesh samples poorly, gives 9% of the conductivity.", "Tunnelling isn't calculated again for the mean values without four-phonon scattering, with one isotope of each element and in grains, but is held at 0.61 W/(m K).", "By the fitted force constants, the lowest optical mode at Γ is 116 cm⁻¹, with 97% of its kinetic energy on Sr; and the lowest mode of the waves that double the cell, at q = (1/2, 0, 1/2), is 77 cm⁻¹, moving the atoms mostly perpendicular to c, with 58% of its kinetic energy on Sr, 17% on O and 16% on Rh.", "A separate calculation of its harmonic spectrum, by frozen waves, found no imaginary mode at its own wavevectors."]}, "run_times": {"this_property": ["Drawing of randomly displaced supercells: 3 s on 4 vCPUs (AMD EPYC).", "r²SCAN single point, 56 runs: from 9 s (110 atoms, 2 k-points) to 44 s (110 atoms, 2×2×2 k-mesh) on 16 vCPUs, summing to 18 min.", "r²SCAN single point, 12 runs (66 atoms, 4 k-points): 26 to 40 s each on 4 vCPUs (AMD EPYC), summing to 6.9 min.", "r²SCAN DFPT permittivity and Born charges with their ground state (22 atoms, 54 k-points, further k-points of its own for the field's response): 20 s on 16 vCPUs (AMD EPYC).", "phono3py and FourPhonon, phonon Boltzmann transport with three-phonon scattering and randomly sampled four-phonon processes, after a fit of force constants to given forces (22 atoms, 375 three-phonon q-points): 6.6 min on 16 vCPUs (AMD EPYC).", "Together these used 7.1 vCPU-hours."]}}